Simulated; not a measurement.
{"material": "amorphous Al₀.₉Sn₀.₁O₁.₅₅ on 4H-SiC", "family": "amorphous insulators on GaN and silicon carbide", "design": {"channel": "4H-SiC", "host": "Al", "guest": "Sn", "share": 0.1, "nitrogen": 0}, "what": "one periodic stack of amorphous Al₀.₉Sn₀.₁O₁.₅₅ and 4H-SiC(0001), with two interfaces", "formula": "Al40Sn4C120H24O80Si120", "method": "Quenched from the melt with the learned potential PET-MAD, and partly relaxed in r²SCAN with the channel's inner planes held. The barriers use this stack's line-up, HSE06 edges for the channel, and dielectric-dependent PBE0 edges for the vibrating glass. The channel is two mirrored halves, whose backs are capped with hydrogen and face each other across a gap.", "check_against_measurements": {"summary": "Barriers for holes were compared with 18 photoemission values from three groups, mostly of simple oxides on GaN. A change of insulator within one group's values was 0.63 eV off, against 1.03 eV for predicting no change, but among the metal oxides alone it was hardly better than predicting no change. Barriers for electrons failed the same check (1.6 eV off, no better than no change), and oxynitrides, the interface's own dipole and the other properties are unchecked.", "properties": {"barrier for holes": {"bar": "missed, with an error in a change of 0.63 eV, where 0.5 was allowed and predicting no change gives 1.03", "least_change_taken_as_resolved": "0.65 eV"}}, "failed": {"barrier for electrons": "an error in a change of 1.63 eV, against a bar of 0.50 and 1.60 for predicting no change"}}, "known_limit": "Against 12 measured cases on GaN and SiC, ten of this method's conduction edges were within about 0.8 eV, as often high as low. MgO's was about 3 eV too low, and that of an oxide of Al and Ti 1.5 eV too high. So a change in the barrier for electrons between insulators was no better than predicting none.", "caveats": ["By our own rule, a cell is partly crystallised if its cations' strongest Bragg peak is over half a perfect crystal's. Glassy ones have 0.15 to 0.4 of it, and some lie between.", "The hybrid's gaps of these glasses can miss those of real films by about 2 eV either way. Silica's is 9.9 eV against a measured 8.9 (Afanas'ev and Stesmans, 2000), and MgO's barriers on GaN are 2.3 eV for holes and 0.1 for electrons, against a measured 1.2 and 2.8 (Supardan and colleagues, 2019)."], "against_photoemission": "This very pair wasn't compared. In the check's Al₂O₃ on 4H-SiC, the insulator's conduction edge over the channel's valence edge is 0.82 eV below one group's measured value, and the barrier for holes is 0.71 eV above one group's measured value. This design may miss by another amount.", "quench_ps": 13.8, "partly_crystallised": false, "strongest_bragg_peak_of_the_cations": 0.277, "barriers_ev": {"electrons": -0.212, "holes": 3.101}, "r2scan_gap_at_one_k_point_ev": 1.382, "largest_force_left_ev_angstrom": 0.223, "structure_from_learned_potential": {"lattice_angstrom": [[9.228, 5.328, 0.0], [-9.228, 5.328, 0.0], [0.0, 0.0, 44.715]], "sites_fractional": [["Si", 0.0021, 0.5074, 0.6139], ["Si", 0.1628, 0.8333, 0.6144], ["Si", 0.9955, 0.9973, 0.6133], ["Si", 0.1645, 0.3389, 0.6157], ["Si", 0.3356, 0.6713, 0.6131], ["Si", 0.3309, 0.1697, 0.614], ["Si", 0.4974, 0.5037, 0.6114], ["Si", 0.6668, 0.8372, 0.6122], ["Si", 0.5052, 0.0106, 0.616], ["Si", 0.6681, 0.3388, 0.613], ["Si", 0.8305, 0.6687, 0.6127], ["Si", 0.8351, 0.168, 0.6136], ["C", 0.1692, 0.6717, 0.5989], ["C", 0.3334, 0.0022, 0.6008], ["C", 0.1636, 0.1691, 0.6002], ["C", 0.331, 0.5017, 0.5985], ["C", 0.5016, 0.8417, 0.5992], ["C", 0.4989, 0.3355, 0.5988], ["C", 0.6657, 0.6698, 0.5978], ["C", 0.833, 0.0018, 0.5982], ["C", 0.6688, 0.1721, 0.5994], ["C", 0.8329, 0.5036, 0.5988], ["C", 0.9984, 0.8329, 0.5984], ["C", 0.9991, 0.3372, 0.5997], ["Si", 0.1672, 0.6677, 0.557], ["Si", 0.3335, 0.9998, 0.5578], ["Si", 0.166, 0.1674, 0.5576], ["Si", 0.3323, 0.4998, 0.5568], ["Si", 0.5001, 0.8355, 0.5572], ["Si", 0.4996, 0.3334, 0.5568], ["Si", 0.6667, 0.6674, 0.5563], ["Si", 0.8333, 0.0003, 0.5566], ["Si", 0.667, 0.1674, 0.5572], ["Si", 0.8333, 0.5005, 0.5568], ["Si", 0.9998, 0.833, 0.5567], ["Si", 1.0, 0.334, 0.5574], ["C", 0.1667, 0.5, 0.5426], ["C", 0.3333, 0.8333, 0.5426], ["C", 0.1667, 1.0, 0.5426], ["C", 0.3333, 0.3333, 0.5426], ["C", 0.5, 0.6667, 0.5426], ["C", 0.5, 0.1667, 0.5426], ["C", 0.6667, 0.5, 0.5426], ["C", 0.8333, 0.8333, 0.5426], ["C", 0.6667, 1.0, 0.5426], ["C", 0.8333, 0.3333, 0.5426], ["C", 0.0, 0.6667, 0.5426], ["C", 0.0, 0.1667, 0.5426], ["Si", 0.1667, 0.5, 0.5002], ["Si", 0.3333, 0.8333, 0.5002], ["Si", 0.1667, 1.0, 0.5002], ["Si", 0.3333, 0.3333, 0.5002], ["Si", 0.5, 0.6667, 0.5002], ["Si", 0.5, 0.1667, 0.5002], ["Si", 0.6667, 0.5, 0.5002], ["Si", 0.8333, 0.8333, 0.5002], ["Si", 0.6667, 1.0, 0.5002], ["Si", 0.8333, 0.3333, 0.5002], ["Si", 0.0, 0.6667, 0.5002], ["Si", 0.0, 0.1667, 0.5002], ["C", 0.1667, 0.6667, 0.4861], ["C", 0.3333, 0.0, 0.4861], ["C", 0.1667, 0.1667, 0.4861], ["C", 0.3333, 0.5, 0.4861], ["C", 0.5, 0.8333, 0.4861], ["C", 0.5, 0.3333, 0.4861], ["C", 0.6667, 0.6667, 0.4861], ["C", 0.8333, 0.0, 0.4861], ["C", 0.6667, 0.1667, 0.4861], ["C", 0.8333, 0.5, 0.4861], ["C", 0.0, 0.8333, 0.4861], ["C", 0.0, 0.3333, 0.4861], ["Si", 0.1667, 0.6667, 0.4439], ["Si", 0.3333, 0.0, 0.4439], ["Si", 0.1667, 0.1667, 0.4439], ["Si", 0.3333, 0.5, 0.4439], ["Si", 0.5, 0.8333, 0.4439], ["Si", 0.5, 0.3333, 0.4439], ["Si", 0.6667, 0.6667, 0.4439], ["Si", 0.8333, 0.0, 0.4439], ["Si", 0.6667, 0.1667, 0.4439], ["Si", 0.8333, 0.5, 0.4439], ["Si", 0.0, 0.8333, 0.4439], ["Si", 0.0, 0.3333, 0.4439], ["C", 1.0, 0.5, 0.43], ["C", 0.1667, 0.8333, 0.43], ["C", 0.0, 0.0, 0.43], ["C", 0.1667, 0.3333, 0.43], ["C", 0.3333, 0.6667, 0.43], ["C", 0.3333, 0.1667, 0.43], ["C", 0.5, 0.5, 0.43], ["C", 0.6667, 0.8333, 0.43], ["C", 0.5, 1.0, 0.43], ["C", 0.6667, 0.3333, 0.43], ["C", 0.8333, 0.6667, 0.43], ["C", 0.8333, 0.1667, 0.43], ["Si", 1.0, 0.5, 0.3876], ["Si", 0.1667, 0.8333, 0.3876], ["Si", 0.0, 0.0, 0.3876], ["Si", 0.1667, 0.3333, 0.3876], ["Si", 0.3333, 0.6667, 0.3876], ["Si", 0.3333, 0.1667, 0.3876], ["Si", 0.5, 0.5, 0.3876], ["Si", 0.6667, 0.8333, 0.3876], ["Si", 0.5, 1.0, 0.3876], ["Si", 0.6667, 0.3333, 0.3876], ["Si", 0.8333, 0.6667, 0.3876], ["Si", 0.8333, 0.1667, 0.3876], ["C", 0.1667, 0.6667, 0.3735], ["C", 0.3333, 0.0, 0.3735], ["C", 0.1667, 0.1667, 0.3735], ["C", 0.3333, 0.5, 0.3735], ["C", 0.5, 0.8333, 0.3735], ["C", 0.5, 0.3333, 0.3735], ["C", 0.6667, 0.6667, 0.3735], ["C", 0.8333, 0.0, 0.3735], ["C", 0.6667, 0.1667, 0.3735], ["C", 0.8333, 0.5, 0.3735], ["C", 0.0, 0.8333, 0.3735], ["C", 0.0, 0.3333, 0.3735], ["H", 0.1667, 0.6667, 0.3496], ["H", 0.3333, 0.0, 0.3496], ["H", 0.1667, 0.1667, 0.3496], ["H", 0.3333, 0.5, 0.3496], ["H", 0.5, 0.8333, 0.3496], ["H", 0.5, 0.3333, 0.3496], ["H", 0.6667, 0.6667, 0.3496], ["H", 0.8333, 0.0, 0.3496], ["H", 0.6667, 0.1667, 0.3496], ["H", 0.8333, 0.5, 0.3496], ["H", 0.0, 0.8333, 0.3496], ["H", 0.0, 0.3333, 0.3496], ["Si", 0.0, 0.4973, 0.0], ["Si", 0.1675, 0.8384, 0.9994], ["Si", 0.9989, 0.003, 0.999], ["Si", 0.1615, 0.328, 0.0009], ["Si", 0.3295, 0.6595, 0.9975], ["Si", 0.3388, 0.169, 1.0], ["Si", 0.498, 0.5019, 0.0001], ["Si", 0.6721, 0.8339, 0.9984], ["Si", 0.5012, 0.9987, 0.0002], ["Si", 0.6704, 0.3354, 0.0005], ["Si", 0.8394, 0.6695, 0.9994], ["Si", 0.8296, 0.1663, 0.0027], ["C", 0.1672, 0.6677, 0.0123], ["C", 0.3351, 0.0019, 0.0145], ["C", 0.1701, 0.1662, 0.0136], ["C", 0.3307, 0.4975, 0.014], ["C", 0.4991, 0.8284, 0.0122], ["C", 0.5028, 0.3366, 0.0135], ["C", 0.668, 0.6652, 0.0133], ["C", 0.8332, 0.0003, 0.0149], ["C", 0.6638, 0.1674, 0.0151], ["C", 0.8358, 0.5004, 0.014], ["C", 0.0016, 0.8373, 0.0139], ["C", 0.9996, 0.3332, 0.0157], ["Si", 0.1672, 0.667, 0.0555], ["Si", 0.3333, 0.0004, 0.0563], ["Si", 0.1672, 0.1661, 0.0561], ["Si", 0.333, 0.5, 0.0562], ["Si", 0.4996, 0.8319, 0.0553], ["Si", 0.5005, 0.3339, 0.0563], ["Si", 0.667, 0.6666, 0.0558], ["Si", 0.8332, 0.9995, 0.0564], ["Si", 0.6659, 0.1668, 0.0568], ["Si", 0.8339, 0.5, 0.0563], ["Si", 0.0002, 0.8344, 0.056], ["Si", 0.0001, 0.3336, 0.0569], ["C", 0.1667, 0.5, 0.0703], ["C", 0.3333, 0.8333, 0.0703], ["C", 0.1667, 1.0, 0.0703], ["C", 0.3333, 0.3333, 0.0703], ["C", 0.5, 0.6667, 0.0703], ["C", 0.5, 0.1667, 0.0703], ["C", 0.6667, 0.5, 0.0703], ["C", 0.8333, 0.8333, 0.0703], ["C", 0.6667, 1.0, 0.0703], ["C", 0.8333, 0.3333, 0.0703], ["C", 0.0, 0.6667, 0.0703], ["C", 0.0, 0.1667, 0.0703], ["Si", 0.1667, 0.5, 0.1126], ["Si", 0.3333, 0.8333, 0.1126], ["Si", 0.1667, 1.0, 0.1126], ["Si", 0.3333, 0.3333, 0.1126], ["Si", 0.5, 0.6667, 0.1126], ["Si", 0.5, 0.1667, 0.1126], ["Si", 0.6667, 0.5, 0.1126], ["Si", 0.8333, 0.8333, 0.1126], ["Si", 0.6667, 1.0, 0.1126], ["Si", 0.8333, 0.3333, 0.1126], ["Si", 0.0, 0.6667, 0.1126], ["Si", 0.0, 0.1667, 0.1126], ["C", 0.1667, 0.6667, 0.1267], ["C", 0.3333, 0.0, 0.1267], ["C", 0.1667, 0.1667, 0.1267], ["C", 0.3333, 0.5, 0.1267], ["C", 0.5, 0.8333, 0.1267], ["C", 0.5, 0.3333, 0.1267], ["C", 0.6667, 0.6667, 0.1267], ["C", 0.8333, 0.0, 0.1267], ["C", 0.6667, 0.1667, 0.1267], ["C", 0.8333, 0.5, 0.1267], ["C", 0.0, 0.8333, 0.1267], ["C", 0.0, 0.3333, 0.1267], ["Si", 0.1667, 0.6667, 0.1689], ["Si", 0.3333, 0.0, 0.1689], ["Si", 0.1667, 0.1667, 0.1689], ["Si", 0.3333, 0.5, 0.1689], ["Si", 0.5, 0.8333, 0.1689], ["Si", 0.5, 0.3333, 0.1689], ["Si", 0.6667, 0.6667, 0.1689], ["Si", 0.8333, 0.0, 0.1689], ["Si", 0.6667, 0.1667, 0.1689], ["Si", 0.8333, 0.5, 0.1689], ["Si", 0.0, 0.8333, 0.1689], ["Si", 0.0, 0.3333, 0.1689], ["C", 1.0, 0.5, 0.1829], ["C", 0.1667, 0.8333, 0.1829], ["C", 0.0, 0.0, 0.1829], ["C", 0.1667, 0.3333, 0.1829], ["C", 0.3333, 0.6667, 0.1829], ["C", 0.3333, 0.1667, 0.1829], ["C", 0.5, 0.5, 0.1829], ["C", 0.6667, 0.8333, 0.1829], ["C", 0.5, 1.0, 0.1829], ["C", 0.6667, 0.3333, 0.1829], ["C", 0.8333, 0.6667, 0.1829], ["C", 0.8333, 0.1667, 0.1829], ["Si", 1.0, 0.5, 0.2252], ["Si", 0.1667, 0.8333, 0.2252], ["Si", 0.0, 0.0, 0.2252], ["Si", 0.1667, 0.3333, 0.2252], ["Si", 0.3333, 0.6667, 0.2252], ["Si", 0.3333, 0.1667, 0.2252], ["Si", 0.5, 0.5, 0.2252], ["Si", 0.6667, 0.8333, 0.2252], ["Si", 0.5, 1.0, 0.2252], ["Si", 0.6667, 0.3333, 0.2252], ["Si", 0.8333, 0.6667, 0.2252], ["Si", 0.8333, 0.1667, 0.2252], ["C", 0.1667, 0.6667, 0.2393], ["C", 0.3333, 0.0, 0.2393], ["C", 0.1667, 0.1667, 0.2393], ["C", 0.3333, 0.5, 0.2393], ["C", 0.5, 0.8333, 0.2393], ["C", 0.5, 0.3333, 0.2393], ["C", 0.6667, 0.6667, 0.2393], ["C", 0.8333, 0.0, 0.2393], ["C", 0.6667, 0.1667, 0.2393], ["C", 0.8333, 0.5, 0.2393], ["C", 0.0, 0.8333, 0.2393], ["C", 0.0, 0.3333, 0.2393], ["H", 0.1667, 0.6667, 0.2633], ["H", 0.3333, 0.0, 0.2633], ["H", 0.1667, 0.1667, 0.2633], ["H", 0.3333, 0.5, 0.2633], ["H", 0.5, 0.8333, 0.2633], ["H", 0.5, 0.3333, 0.2633], ["H", 0.6667, 0.6667, 0.2633], ["H", 0.8333, 0.0, 0.2633], ["H", 0.6667, 0.1667, 0.2633], ["H", 0.8333, 0.5, 0.2633], ["H", 0.0, 0.8333, 0.2633], ["H", 0.0, 0.3333, 0.2633], ["O", 0.1384, 0.824, 0.6509], ["Al", 0.1118, 0.56, 0.7745], ["O", 0.2484, 0.4666, 0.9118], ["O", 0.4498, 0.0276, 0.8018], ["O", 0.8217, 0.1719, 0.9669], ["Sn", 0.557, 0.0132, 0.8347], ["Al", 0.4949, 0.6752, 0.67], ["O", 0.7953, 0.7194, 0.9086], ["O", 0.6682, 0.9116, 0.8184], ["O", 0.9947, 0.0232, 0.9632], ["Al", 0.3439, 0.9987, 0.948], ["Al", 0.4113, 0.5764, 0.9323], ["Sn", 0.1906, 0.6466, 0.837], ["O", 0.4723, 0.4396, 0.75], ["O", 0.101, 0.1503, 0.753], ["Al", 0.3201, 0.1747, 0.8459], ["Al", 0.095, 0.6405, 0.6808], ["O", 0.8394, 0.1544, 0.6495], ["Al", 0.1258, 0.4451, 0.9411], ["O", 0.2837, 0.3118, 0.8605], ["Al", 0.8271, 0.1515, 0.8905], ["O", 0.5187, 0.711, 0.7466], ["O", 0.9458, 0.3464, 0.7593], ["O", 0.3506, 0.6726, 0.6487], ["O", 0.0748, 0.5201, 0.8721], ["O", 0.01, 0.5312, 0.6489], ["O", 0.1636, 0.3494, 0.6512], ["O", 0.2527, 0.7646, 0.7017], ["O", 0.7998, 0.4386, 0.7279], ["O", 0.7072, 0.1882, 0.6999], ["Al", 0.1588, 0.3842, 0.8719], ["O", 0.9979, 0.482, 0.9631], ["O", 0.3367, 0.1737, 0.6499], ["O", 0.5448, 0.412, 0.9099], ["O", 0.3072, 0.6162, 0.9609], ["O", 0.587, 0.6104, 0.8586], ["O", 0.8715, 0.5131, 0.9152], ["Al", 0.1068, 0.0127, 0.7761], ["O", 0.2836, 0.5243, 0.8442], ["Al", 0.5206, 0.3543, 0.9457], ["Al", 0.4221, 0.4723, 0.839], ["O", 0.4758, 0.3391, 0.8262], ["O", 0.0572, 0.6563, 0.7532], ["O", 0.5489, 0.3656, 0.6947], ["Al", 0.2306, 0.8852, 0.8827], ["O", 0.4917, 0.0002, 0.9643], ["Al", 0.0678, 0.2828, 0.7695], ["O", 0.4055, 0.8845, 0.7445], ["O", 0.2201, 0.957, 0.7578], ["O", 0.664, 0.3531, 0.6499], ["Al", 0.2897, 0.9244, 0.722], ["Al", 0.9974, 0.0745, 0.7182], ["O", 0.2282, 0.4682, 0.7702], ["Al", 0.6669, 0.5564, 0.8872], ["Al", 0.8926, 0.3377, 0.7179], ["Al", 0.5466, 0.1091, 0.8922], ["O", 0.673, 0.3459, 0.9627], ["O", 0.7372, 0.3985, 0.795], ["Al", 0.3296, 0.895, 0.7782], ["O", 0.3368, 0.8412, 0.8573], ["Al", 0.4337, 0.5577, 0.7706], ["O", 0.3701, 0.1778, 0.9617], ["O", 0.51, 0.5217, 0.6479], ["Al", 0.9955, 0.8384, 0.6709], ["Al", 0.2653, 0.1429, 0.6858], ["O", 0.0446, 0.7322, 0.8464], ["Al", 0.3969, 0.7423, 0.7206], ["Al", 0.9278, 0.6918, 0.9282], ["Al", 0.662, 0.7434, 0.8298], ["Al", 0.5594, 0.204, 0.68], ["Al", 0.4431, 0.4444, 0.711], ["O", 0.0772, 0.7574, 0.9035], ["O", 0.5145, 0.605, 0.8065], ["O", 0.687, 0.8301, 0.9632], ["Sn", 0.6058, 0.3252, 0.7552], ["O", 0.7597, 0.4914, 0.8615], ["O", 0.1814, 0.8631, 0.9633], ["O", 0.3483, 0.5554, 0.7011], ["O", 0.5444, 0.7111, 0.9129], ["Sn", 0.7046, 0.0133, 0.6793], ["O", 0.0939, 0.9969, 0.699], ["Al", 0.8629, 0.0019, 0.8093], ["O", 0.8629, 0.8694, 0.838], ["O", 0.489, 0.1601, 0.8594], ["O", 0.9918, 0.2311, 0.7084], ["O", 0.729, 0.2247, 0.8303], ["O", 0.9743, 0.6997, 0.6965], ["O", 0.8083, 0.9429, 0.7116], ["O", 0.2671, 0.2946, 0.7011], ["O", 0.7082, 0.2196, 0.9107], ["O", 0.3732, 0.0015, 0.9099], ["O", 0.8181, 0.6655, 0.6499], ["O", 0.9217, 0.9266, 0.7825], ["Al", 0.6887, 0.7562, 0.7265], ["O", 0.6578, 0.8319, 0.6488], ["Al", 0.6498, 0.3481, 0.8323], ["O", 0.4811, 0.4863, 0.9625], ["Al", 0.719, 0.8281, 0.9242], ["O", 0.1371, 0.3139, 0.9646], ["O", 0.3846, 0.086, 0.7009], ["O", 0.6377, 0.0217, 0.8754], ["O", 0.6123, 0.6262, 0.6954], ["O", 0.5334, 0.045, 0.6526], ["Al", 0.0465, 0.9016, 0.84], ["Al", 0.9063, 0.6306, 0.7334], ["Al", 0.9425, 0.139, 0.9449], ["O", 0.2574, 0.7226, 0.7951], ["O", 0.0592, 0.478, 0.7007], ["O", 0.8304, 0.018, 0.9159], ["O", 0.8627, 0.6759, 0.9642], ["O", 0.0281, 0.4858, 0.8098], ["O", 0.7954, 0.6983, 0.743], ["Al", 0.8283, 0.3524, 0.9364], ["O", 0.9788, 0.9687, 0.6488], ["O", 0.9654, 0.3009, 0.9236], ["Al", 0.8639, 0.3232, 0.8012], ["O", 0.9403, 0.1896, 0.8004], ["Al", 0.6567, 0.5141, 0.6691], ["Al", 0.9506, 0.581, 0.8768], ["Al", 0.1601, 0.3857, 0.6899], ["O", 0.9832, 0.2281, 0.8688], ["O", 0.1861, 0.0093, 0.867], ["O", 0.538, 0.8315, 0.6948], ["O", 0.1708, 0.048, 0.8142]]}, "structure_after_r2scan": {"lattice_angstrom": [[9.228, 5.328, 0.0], [-9.228, 5.328, 0.0], [0.0, 0.0, 44.715]], "sites_fractional": [["Si", 0.0018, 0.5042, 0.6131], ["Si", 0.1641, 0.8306, 0.6135], ["Si", 0.9965, 0.9959, 0.6129], ["Si", 0.1653, 0.3363, 0.6147], ["Si", 0.3354, 0.6685, 0.6128], ["Si", 0.3321, 0.1676, 0.6138], ["Si", 0.4976, 0.501, 0.6113], ["Si", 0.6669, 0.8347, 0.6113], ["Si", 0.5054, 0.0076, 0.6152], ["Si", 0.6672, 0.3364, 0.613], ["Si", 0.8309, 0.6665, 0.6123], ["Si", 0.8362, 0.1662, 0.613], ["C", 0.1694, 0.6689, 0.5988], ["C", 0.334, 0.0004, 0.6009], ["C", 0.1648, 0.1671, 0.6004], ["C", 0.3321, 0.5002, 0.5987], ["C", 0.5013, 0.839, 0.5994], ["C", 0.4991, 0.3337, 0.5992], ["C", 0.6657, 0.6672, 0.5981], ["C", 0.8334, 0.9997, 0.5982], ["C", 0.6691, 0.1705, 0.5997], ["C", 0.8324, 0.501, 0.5991], ["C", 0.999, 0.8312, 0.5985], ["C", 0.9997, 0.3351, 0.5995], ["Si", 0.1674, 0.6672, 0.5568], ["Si", 0.3336, 0.9995, 0.5575], ["Si", 0.1662, 0.1669, 0.5574], ["Si", 0.3326, 0.4996, 0.5566], ["Si", 0.4999, 0.835, 0.5569], ["Si", 0.4996, 0.3332, 0.5567], ["Si", 0.6667, 0.6669, 0.5562], ["Si", 0.8334, 0.9999, 0.5564], ["Si", 0.6671, 0.1674, 0.557], ["Si", 0.833, 0.4999, 0.5567], ["Si", 0.9997, 0.8325, 0.5565], ["Si", 1.0, 0.3336, 0.5571], ["C", 0.1667, 0.5, 0.5426], ["C", 0.3333, 0.8333, 0.5426], ["C", 0.1667, 1.0, 0.5426], ["C", 0.3333, 0.3333, 0.5426], ["C", 0.5, 0.6667, 0.5426], ["C", 0.5, 0.1667, 0.5426], ["C", 0.6667, 0.5, 0.5426], ["C", 0.8333, 0.8333, 0.5426], ["C", 0.6667, 1.0, 0.5426], ["C", 0.8333, 0.3333, 0.5426], ["C", 0.0, 0.6667, 0.5426], ["C", 0.0, 0.1667, 0.5426], ["Si", 0.1667, 0.5, 0.5002], ["Si", 0.3333, 0.8333, 0.5002], ["Si", 0.1667, 1.0, 0.5002], ["Si", 0.3333, 0.3333, 0.5002], ["Si", 0.5, 0.6667, 0.5002], ["Si", 0.5, 0.1667, 0.5002], ["Si", 0.6667, 0.5, 0.5002], ["Si", 0.8333, 0.8333, 0.5002], ["Si", 0.6667, 1.0, 0.5002], ["Si", 0.8333, 0.3333, 0.5002], ["Si", 0.0, 0.6667, 0.5002], ["Si", 0.0, 0.1667, 0.5002], ["C", 0.1667, 0.6667, 0.4861], ["C", 0.3333, 0.0, 0.4861], ["C", 0.1667, 0.1667, 0.4861], ["C", 0.3333, 0.5, 0.4861], ["C", 0.5, 0.8333, 0.4861], ["C", 0.5, 0.3333, 0.4861], ["C", 0.6667, 0.6667, 0.4861], ["C", 0.8333, 0.0, 0.4861], ["C", 0.6667, 0.1667, 0.4861], ["C", 0.8333, 0.5, 0.4861], ["C", 0.0, 0.8333, 0.4861], ["C", 0.0, 0.3333, 0.4861], ["Si", 0.1667, 0.6667, 0.4439], ["Si", 0.3333, 0.0, 0.4439], ["Si", 0.1667, 0.1667, 0.4439], ["Si", 0.3333, 0.5, 0.4439], ["Si", 0.5, 0.8333, 0.4439], ["Si", 0.5, 0.3333, 0.4439], ["Si", 0.6667, 0.6667, 0.4439], ["Si", 0.8333, 0.0, 0.4439], ["Si", 0.6667, 0.1667, 0.4439], ["Si", 0.8333, 0.5, 0.4439], ["Si", 0.0, 0.8333, 0.4439], ["Si", 0.0, 0.3333, 0.4439], ["C", 1.0, 0.5, 0.43], ["C", 0.1667, 0.8333, 0.43], ["C", 0.0, 0.0, 0.43], ["C", 0.1667, 0.3333, 0.43], ["C", 0.3333, 0.6667, 0.43], ["C", 0.3333, 0.1667, 0.43], ["C", 0.5, 0.5, 0.43], ["C", 0.6667, 0.8333, 0.43], ["C", 0.5, 1.0, 0.43], ["C", 0.6667, 0.3333, 0.43], ["C", 0.8333, 0.6667, 0.43], ["C", 0.8333, 0.1667, 0.43], ["Si", 1.0, 0.5, 0.3876], ["Si", 0.1667, 0.8333, 0.3876], ["Si", 0.0, 0.0, 0.3876], ["Si", 0.1667, 0.3333, 0.3876], ["Si", 0.3333, 0.6667, 0.3876], ["Si", 0.3333, 0.1667, 0.3876], ["Si", 0.5, 0.5, 0.3876], ["Si", 0.6667, 0.8333, 0.3876], ["Si", 0.5, 1.0, 0.3876], ["Si", 0.6667, 0.3333, 0.3876], ["Si", 0.8333, 0.6667, 0.3876], ["Si", 0.8333, 0.1667, 0.3876], ["C", 0.1667, 0.6667, 0.3735], ["C", 0.3333, 0.0, 0.3735], ["C", 0.1667, 0.1667, 0.3735], ["C", 0.3333, 0.5, 0.3735], ["C", 0.5, 0.8333, 0.3735], ["C", 0.5, 0.3333, 0.3735], ["C", 0.6667, 0.6667, 0.3735], ["C", 0.8333, 0.0, 0.3735], ["C", 0.6667, 0.1667, 0.3735], ["C", 0.8333, 0.5, 0.3735], ["C", 0.0, 0.8333, 0.3735], ["C", 0.0, 0.3333, 0.3735], ["H", 0.1667, 0.6667, 0.3496], ["H", 0.3333, 0.0, 0.3496], ["H", 0.1667, 0.1667, 0.3496], ["H", 0.3333, 0.5, 0.3496], ["H", 0.5, 0.8333, 0.3496], ["H", 0.5, 0.3333, 0.3496], ["H", 0.6667, 0.6667, 0.3496], ["H", 0.8333, 0.0, 0.3496], ["H", 0.6667, 0.1667, 0.3496], ["H", 0.8333, 0.5, 0.3496], ["H", 0.0, 0.8333, 0.3496], ["H", 0.0, 0.3333, 0.3496], ["Si", 0.9985, 0.4953, 0.9999], ["Si", 0.1663, 0.8358, 0.9992], ["Si", 0.998, 0.0006, 0.9991], ["Si", 0.1605, 0.3259, 0.0009], ["Si", 0.3281, 0.658, 0.9978], ["Si", 0.3368, 0.1666, 0.0], ["Si", 0.4971, 0.5004, 0.9999], ["Si", 0.6706, 0.8318, 0.9984], ["Si", 0.5005, 0.9969, 0.9999], ["Si", 0.6693, 0.3334, 0.0005], ["Si", 0.8384, 0.6674, 0.9991], ["Si", 0.8286, 0.165, 0.0024], ["C", 0.1657, 0.6658, 0.0121], ["C", 0.3341, 0.9998, 0.0142], ["C", 0.169, 0.1643, 0.0135], ["C", 0.3299, 0.4958, 0.0137], ["C", 0.4984, 0.8272, 0.0119], ["C", 0.5015, 0.3349, 0.0131], ["C", 0.6674, 0.6636, 0.013], ["C", 0.832, 0.9989, 0.0146], ["C", 0.663, 0.1656, 0.0148], ["C", 0.8346, 0.4988, 0.0138], ["C", 0.0005, 0.835, 0.0136], ["C", 0.9985, 0.3316, 0.0154], ["Si", 0.1667, 0.6666, 0.0555], ["Si", 0.3331, 0.0, 0.0562], ["Si", 0.1671, 0.1658, 0.0561], ["Si", 0.3328, 0.4996, 0.0562], ["Si", 0.4995, 0.8317, 0.0553], ["Si", 0.5003, 0.3337, 0.0562], ["Si", 0.6669, 0.6662, 0.0557], ["Si", 0.833, 0.9993, 0.0563], ["Si", 0.6658, 0.1665, 0.0567], ["Si", 0.8338, 0.4997, 0.0562], ["Si", 0.0001, 0.834, 0.0559], ["Si", 0.9998, 0.3333, 0.0569], ["C", 0.1667, 0.5, 0.0703], ["C", 0.3333, 0.8333, 0.0703], ["C", 0.1667, 1.0, 0.0703], ["C", 0.3333, 0.3333, 0.0703], ["C", 0.5, 0.6667, 0.0703], ["C", 0.5, 0.1667, 0.0703], ["C", 0.6667, 0.5, 0.0703], ["C", 0.8333, 0.8333, 0.0703], ["C", 0.6667, 1.0, 0.0703], ["C", 0.8333, 0.3333, 0.0703], ["C", 0.0, 0.6667, 0.0703], ["C", 0.0, 0.1667, 0.0703], ["Si", 0.1667, 0.5, 0.1126], ["Si", 0.3333, 0.8333, 0.1126], ["Si", 0.1667, 1.0, 0.1126], ["Si", 0.3333, 0.3333, 0.1126], ["Si", 0.5, 0.6667, 0.1126], ["Si", 0.5, 0.1667, 0.1126], ["Si", 0.6667, 0.5, 0.1126], ["Si", 0.8333, 0.8333, 0.1126], ["Si", 0.6667, 1.0, 0.1126], ["Si", 0.8333, 0.3333, 0.1126], ["Si", 0.0, 0.6667, 0.1126], ["Si", 0.0, 0.1667, 0.1126], ["C", 0.1667, 0.6667, 0.1267], ["C", 0.3333, 0.0, 0.1267], ["C", 0.1667, 0.1667, 0.1267], ["C", 0.3333, 0.5, 0.1267], ["C", 0.5, 0.8333, 0.1267], ["C", 0.5, 0.3333, 0.1267], ["C", 0.6667, 0.6667, 0.1267], ["C", 0.8333, 0.0, 0.1267], ["C", 0.6667, 0.1667, 0.1267], ["C", 0.8333, 0.5, 0.1267], ["C", 0.0, 0.8333, 0.1267], ["C", 0.0, 0.3333, 0.1267], ["Si", 0.1667, 0.6667, 0.1689], ["Si", 0.3333, 0.0, 0.1689], ["Si", 0.1667, 0.1667, 0.1689], ["Si", 0.3333, 0.5, 0.1689], ["Si", 0.5, 0.8333, 0.1689], ["Si", 0.5, 0.3333, 0.1689], ["Si", 0.6667, 0.6667, 0.1689], ["Si", 0.8333, 0.0, 0.1689], ["Si", 0.6667, 0.1667, 0.1689], ["Si", 0.8333, 0.5, 0.1689], ["Si", 0.0, 0.8333, 0.1689], ["Si", 0.0, 0.3333, 0.1689], ["C", 1.0, 0.5, 0.1829], ["C", 0.1667, 0.8333, 0.1829], ["C", 0.0, 0.0, 0.1829], ["C", 0.1667, 0.3333, 0.1829], ["C", 0.3333, 0.6667, 0.1829], ["C", 0.3333, 0.1667, 0.1829], ["C", 0.5, 0.5, 0.1829], ["C", 0.6667, 0.8333, 0.1829], ["C", 0.5, 1.0, 0.1829], ["C", 0.6667, 0.3333, 0.1829], ["C", 0.8333, 0.6667, 0.1829], ["C", 0.8333, 0.1667, 0.1829], ["Si", 1.0, 0.5, 0.2252], ["Si", 0.1667, 0.8333, 0.2252], ["Si", 0.0, 0.0, 0.2252], ["Si", 0.1667, 0.3333, 0.2252], ["Si", 0.3333, 0.6667, 0.2252], ["Si", 0.3333, 0.1667, 0.2252], ["Si", 0.5, 0.5, 0.2252], ["Si", 0.6667, 0.8333, 0.2252], ["Si", 0.5, 1.0, 0.2252], ["Si", 0.6667, 0.3333, 0.2252], ["Si", 0.8333, 0.6667, 0.2252], ["Si", 0.8333, 0.1667, 0.2252], ["C", 0.1667, 0.6667, 0.2393], ["C", 0.3333, 0.0, 0.2393], ["C", 0.1667, 0.1667, 0.2393], ["C", 0.3333, 0.5, 0.2393], ["C", 0.5, 0.8333, 0.2393], ["C", 0.5, 0.3333, 0.2393], ["C", 0.6667, 0.6667, 0.2393], ["C", 0.8333, 0.0, 0.2393], ["C", 0.6667, 0.1667, 0.2393], ["C", 0.8333, 0.5, 0.2393], ["C", 0.0, 0.8333, 0.2393], ["C", 0.0, 0.3333, 0.2393], ["H", 0.1667, 0.6667, 0.2633], ["H", 0.3333, 0.0, 0.2633], ["H", 0.1667, 0.1667, 0.2633], ["H", 0.3333, 0.5, 0.2633], ["H", 0.5, 0.8333, 0.2633], ["H", 0.5, 0.3333, 0.2633], ["H", 0.6667, 0.6667, 0.2633], ["H", 0.8333, 0.0, 0.2633], ["H", 0.6667, 0.1667, 0.2633], ["H", 0.8333, 0.5, 0.2633], ["H", 0.0, 0.8333, 0.2633], ["H", 0.0, 0.3333, 0.2633], ["O", 0.1407, 0.8165, 0.6505], ["Al", 0.1084, 0.5404, 0.7749], ["O", 0.2469, 0.4649, 0.9119], ["O", 0.4311, 0.0061, 0.8028], ["O", 0.8218, 0.1719, 0.9662], ["Sn", 0.5501, 0.9972, 0.834], ["Al", 0.497, 0.673, 0.6691], ["O", 0.7878, 0.7084, 0.9079], ["O", 0.6585, 0.8934, 0.8174], ["O", 0.9943, 0.019, 0.9632], ["Al", 0.3429, 0.9963, 0.9482], ["Al", 0.4088, 0.5773, 0.933], ["Sn", 0.1825, 0.6317, 0.8373], ["O", 0.4664, 0.427, 0.7501], ["O", 0.0975, 0.1359, 0.7513], ["Al", 0.3282, 0.1737, 0.8506], ["Al", 0.1056, 0.6399, 0.6781], ["O", 0.8413, 0.1518, 0.6493], ["Al", 0.1239, 0.4407, 0.9414], ["O", 0.2835, 0.3038, 0.8638], ["Al", 0.831, 0.1475, 0.8913], ["O", 0.5198, 0.6982, 0.7471], ["O", 0.9455, 0.3325, 0.7578], ["O", 0.3493, 0.6687, 0.649], ["O", 0.0682, 0.5073, 0.872], ["O", 0.008, 0.5244, 0.6485], ["O", 0.167, 0.346, 0.6506], ["O", 0.2575, 0.76, 0.7011], ["O", 0.8148, 0.4345, 0.7256], ["O", 0.7097, 0.1796, 0.6999], ["Al", 0.1537, 0.3757, 0.8735], ["O", 0.9939, 0.4765, 0.9625], ["O", 0.3439, 0.171, 0.6503], ["O", 0.5412, 0.3957, 0.9093], ["O", 0.3035, 0.6133, 0.9609], ["O", 0.5804, 0.5966, 0.8592], ["O", 0.8638, 0.5032, 0.9142], ["Al", 0.083, 0.9833, 0.7721], ["O", 0.2746, 0.508, 0.8436], ["Al", 0.5175, 0.3494, 0.946], ["Al", 0.4147, 0.4596, 0.8403], ["O", 0.4645, 0.3254, 0.8264], ["O", 0.0617, 0.6453, 0.7542], ["O", 0.564, 0.3687, 0.6996], ["Al", 0.2293, 0.8765, 0.8829], ["O", 0.4914, 0.9983, 0.9638], ["Al", 0.063, 0.2636, 0.7687], ["O", 0.4029, 0.8724, 0.7452], ["O", 0.2091, 0.9373, 0.7558], ["O", 0.6584, 0.3483, 0.6509], ["Al", 0.2944, 0.9184, 0.7215], ["Al", 0.9966, 0.0634, 0.7162], ["O", 0.224, 0.4501, 0.77], ["Al", 0.6631, 0.5411, 0.8873], ["Al", 0.897, 0.3233, 0.7158], ["Al", 0.548, 0.1024, 0.8926], ["O", 0.6713, 0.342, 0.9625], ["O", 0.7113, 0.3772, 0.789], ["Al", 0.3154, 0.875, 0.7783], ["O", 0.3304, 0.8264, 0.8575], ["Al", 0.4248, 0.5477, 0.7717], ["O", 0.3675, 0.1742, 0.9614], ["O", 0.5116, 0.5176, 0.6488], ["Al", 0.9975, 0.8337, 0.669], ["Al", 0.2676, 0.1351, 0.6854], ["O", 0.033, 0.711, 0.8447], ["Al", 0.3984, 0.7353, 0.7205], ["Al", 0.9222, 0.6826, 0.9277], ["Al", 0.6531, 0.7274, 0.8303], ["Al", 0.5626, 0.196, 0.6794], ["Al", 0.4394, 0.442, 0.7096], ["O", 0.07, 0.7496, 0.902], ["O", 0.5099, 0.5894, 0.8066], ["O", 0.684, 0.826, 0.963], ["Sn", 0.6535, 0.4234, 0.7503], ["O", 0.7518, 0.4751, 0.8598], ["O", 0.1808, 0.8589, 0.9627], ["O", 0.3488, 0.55, 0.7014], ["O", 0.5398, 0.7109, 0.9127], ["Sn", 0.7011, 0.0052, 0.6771], ["O", 0.0976, 0.9898, 0.6984], ["Al", 0.8499, 0.9734, 0.8046], ["O", 0.8519, 0.843, 0.8329], ["O", 0.4933, 0.1581, 0.8597], ["O", 0.9922, 0.2204, 0.7065], ["O", 0.7152, 0.2125, 0.8255], ["O", 0.984, 0.7009, 0.6958], ["O", 0.8115, 0.9257, 0.7113], ["O", 0.2707, 0.2892, 0.7001], ["O", 0.7094, 0.2109, 0.9107], ["O", 0.371, 0.9965, 0.9093], ["O", 0.8202, 0.6632, 0.6502], ["O", 0.8905, 0.9008, 0.7731], ["Al", 0.6914, 0.7485, 0.7275], ["O", 0.6573, 0.827, 0.6486], ["Al", 0.636, 0.3301, 0.8318], ["O", 0.4797, 0.4842, 0.9618], ["Al", 0.7153, 0.8217, 0.9245], ["O", 0.1338, 0.3089, 0.9645], ["O", 0.3907, 0.0839, 0.7016], ["O", 0.6386, 0.0186, 0.874], ["O", 0.6132, 0.6209, 0.6963], ["O", 0.5359, 0.0394, 0.6529], ["Al", 0.0377, 0.8802, 0.8381], ["Al", 0.9293, 0.6267, 0.7307], ["Al", 0.9437, 0.1352, 0.9453], ["O", 0.2535, 0.702, 0.7951], ["O", 0.0625, 0.4727, 0.6998], ["O", 0.8308, 0.0114, 0.9158], ["O", 0.8606, 0.671, 0.9636], ["O", 0.0144, 0.4649, 0.8088], ["O", 0.7747, 0.6446, 0.7428], ["Al", 0.8255, 0.3438, 0.9374], ["O", 0.9817, 0.967, 0.6487], ["O", 0.9657, 0.2951, 0.9227], ["Al", 0.8573, 0.2999, 0.7986], ["O", 0.9285, 0.1646, 0.7979], ["Al", 0.6604, 0.5116, 0.669], ["Al", 0.9426, 0.5669, 0.8763], ["Al", 0.16, 0.3784, 0.6885], ["O", 0.9809, 0.2199, 0.8679], ["O", 0.1861, 0.9958, 0.8637], ["O", 0.5415, 0.8258, 0.6955], ["O", 0.1283, 0.0087, 0.8097]]}, "definitions": "The barrier for holes is the channel's valence edge less the insulator's, and that for electrons is the insulator's conduction edge less the channel's. By our own rule, the glass's valence edge passes over one filled level for every 20 anions, which in oxides usually puts it 0.2 to 0.7 eV under the highest, and with nitrogen can put it further. Its conduction edge passes over up to as many empty levels that are spread over fewer than ten atoms.", "run_times": ["r²SCAN and HSE06 on the channel's crystal (8 atoms): 8 s on 16 vCPUs (Intel Xeon).", "melt, quench and vibrations of the glass with PET-MAD, 6 runs (125 atoms): 1,728 to 5,541 s each on 4 vCPUs (AMD EPYC, Intel Xeon).", "r²SCAN relaxation of the glass in the DFT code, 6 runs (125 atoms): 141 to 239 s each on 16 vCPUs (AMD EPYC).", "levels of the glass in the DFT code, once with HSE06 and twice with dielectric-dependent PBE0, 6 runs (125 atoms): 172 to 336 s each on 16 vCPUs (AMD EPYC, Intel Xeon).", "melt and quench of the insulator on the channel with PET-MAD, 10 runs (292 atoms): 1,385 to 2,320 s each on 16 vCPUs (AMD EPYC).", "r²SCAN relaxation of the stack in the DFT code, 10 runs (388 atoms): 195 to 873 s each on 16 vCPUs (AMD EPYC, Intel Xeon)."]}